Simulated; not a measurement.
{"formula": "Fe5CoRh2", "space_group": "I4/mmm", "property": "optical response and colour of a metal", "method": {"name": "r²SCAN", "program": "our DFT code", "known_error": "In our tests on 21 metals, its reflectance near 633 nm missed the measured one by 4 percentage points in the median, but by 19 to 28 in copper, TiN and AuAl₂, and in an earlier test by 38 in VN."}, "notes": ["The spectrum is that of independent particles, without local fields or spin–orbit coupling. The free electrons' damping isn't calculated, but taken as 0.1 eV. The transitions between bands are smeared by 0.1 eV, and their lifetimes, which would smooth peaks and dips, are left out.", "A reflectance is a flat surface's at normal incidence, and the colour is that of its mirror reflection in daylight. They and ε are means over polarisations. The film is free-standing and has that mean ε, and the sunlight is AM1.5G. The sphere is far smaller than the wavelength, and a value for a range is a mean over photon energy. The dip is the lowest clear local minimum from 390 to 750 nm, and its place is only rough.", "These are the figures of the magnetic order that is given, and can change much with that order. The plasma energy and colour can be far off if the moments are false.", "The lowest plasmon is taken as the first energy at which ε₁ rises through zero with an ε₂ under 2, or under 5 if that zero is sharp.", "The remaining notes are on the crystal's structure and ground state.", "r²SCAN puts the magnetic metals Cr, Fe and Co too low in energy beside many of their compounds, so one that has been made can seem unstable, most of all where that element is among its competing phases.", "r²SCAN can give a metal moments that are too large, or that the real one lacks, and can choose the wrong order."], "caution": "The crystal's structure or ground state is in some doubt; see the notes after the results.", "structure": {"cell": {"a": 4.124, "c": 11.74}, "sites": [["Fe", "2a", 0, 0, 0], ["Fe", "8g", 0, 0.5, 0.1186], ["Co", "2b", 0, 0, 0.5], ["Rh", "4e", 0, 0, 0.2507]], "relaxed_in": "r²SCAN", "starting_structure": "a calculated one from the Alexandria database"}, "values": {"unscreened_plasma_energy_of_free_electrons_eV": 4.62, "least_unscreened_plasma_energy_over_polarisations_eV": 4.55, "polarisation_of_plasmon_and_onset": "none, as they are those of the mean ε", "lowest_plasmon_eV": null, "interband_onset_eV": null, "reflectance_percent": {"450 nm": 58, "550 nm": 56, "633 nm": 53, "650 nm": 53}, "permittivity_at_633_nm": {"ε1": 4.4, "ε2": 23}, "dip_in_reflectance": {"wavelength_nm": 660, "reflectance_percent": 53}, "interband_ε2": {"0.5 eV": 46, "0.75 eV": 44, "1 eV": 47, "1.25 eV": 32, "1.5 eV": 25, "2 eV": 23, "3 eV": 22, "5 eV": 6.2}, "colour_CIELAB": {"L*": 79, "a*": -1, "b*": -2, "C*": 2}, "sunlight_absorbed_by_an_opaque_piece_percent": 39, "daylight_through_a_10_nm_film_percent": 17, "width_of_hyperbolic_range_eV": 0.0, "absorption_of_a_small_sphere_in_water_um2_per_um3": {"400 to 700 nm": 11, "700 to 1350 nm": 4.9}, "mean_interband_ε2_from_800_to_2500_nm": 39}, "ground_state": {"method": "r²SCAN", "program": "our DFT code", "energy_above_hull_meV_per_atom": 2, "magnetic_order": "ferromagnetic"}, "repeats": [{"of": "a metal's optical spectrum", "report": ["Where the record gives no value, any figure that this repeat has for it isn't a value either.", "Optical spectrum by independent particles, in VASP with r²SCAN, on the structure that r²SCAN relaxed in our DFT code, without local fields or spin–orbit coupling. It takes from our DFT code what the highest bands add to ε₁. The free electrons' damping isn't calculated, but taken as 0.1 eV. VASP smears the transitions by 0.23 eV, against 0.1 in our DFT code, so more of the lowest ones' absorption can show at 0.5 eV. VASP's usual k-meshes left some of the spectrum's values unsettled, so they are all from a denser run.", "The free electrons' plasma energy is 4.48 eV (4.5 across c and 4.4 along c). The mean ε₁ first rises through zero at 1.70 eV, but with an ε₂ of 23 that is too damped to count as a plasmon. The mean ε has no plasmon up to 24 eV.", "The transitions between bands give a mean ε₂ of 61 at 0.5 eV, 42 at 1 eV, 23 at 2 eV, 21 at 3 eV and 6.4 at 5 eV. It is already over 1 at 0.3 eV, the lowest energy that is looked at, so no onset is given.", "At 633 nm (1.96 eV) the mean ε is 3.5 + 23i, which carries no surface plasmon at this wavelength, so that the quality −ε₁/ε₂ counts as 0, and a flat surface reflects 53%, as a mean over polarisations.", "It reflects 57% at 450 nm, 55% at 550 nm and 54% at 650 nm, with a dip to 53% at 639 nm. In daylight that is a lightness L* of 79, with a* = 0 (red is positive and green negative) and b* = −2 (yellow is positive and blue negative), for a chroma of 2.", "An opaque piece absorbs 39% of sunlight (AM1.5G), and a free film 10 nm thick, with its ε averaged over directions, would pass 18% of daylight.", "A sphere of it in water, far smaller than the wavelength, has a cross-section for absorption, in μm² for each μm³, of 11 from 400 to 700 nm and 4.9 from 700 to 1350 nm, as means over photon energy. It has no strong, clear peak between 0.5 and 5 eV, but rises to 81 by 5 eV. The sphere's plasmon needs ε₁ near −3.5 and a small ε₂.", "From 800 to 2500 nm the transitions between bands give a mean ε₂ of 40. Within that range their ε₂ is 61 at 0.5 eV, 45 at 0.75 eV, 42 at 1 eV, 33 at 1.25 eV and 26 at 1.5 eV.", "From 2.50 eV to 2.76 eV, ε₁ is negative for one polarisation and positive for another, and that is the widest of several such stretches. But to count as hyperbolic it has to be larger in size than ε₂ in both, and no such range is 0.05 eV wide. Within that stretch it comes nearest at 2.60 eV, where ε is −1.5 + 25i across c and 1.3 + 22i along c.", "These values are from the mean of the spectra on several k-meshes, whose plasma energies are 4.3, 4.6 and 4.6 eV."]}], "notes_on_the_results": {"notes": ["The free electrons' plasma energy is 4.62 eV (4.6 across c and 4.7 along c). The mean ε₁ first rises through zero at 1.71 eV, but with an ε₂ of 22 that is too damped to count as a plasmon. The mean ε has no plasmon up to 24 eV.", "Up to 8 eV, the mean ε₂ of the transitions between bands has a local peak of 3.8 at 7.6 eV. It is already over 1 at 0.3 eV, the lowest energy that is looked at, so no onset is given.", "The absorption of a small sphere of it in water has no strong, clear peak between 0.5 and 5 eV, but rises to 83 μm² per μm³ by 5 eV. The sphere's plasmon needs ε₁ near −3.5 and a small ε₂.", "From 2.44 eV to 2.75 eV, ε₁ is negative for one polarisation and positive for another, and that is the widest of several such stretches. But to count as hyperbolic it has to be larger in size than ε₂ in both, and no such range is 0.05 eV wide. Within that stretch it comes nearest at 2.65 eV, where ε is −2.2 + 25i across c and 2.0 + 22i along c.", "The remaining notes are on the crystal's structure and ground state.", "The ground state leaves out spin–orbit coupling, which is strong on Rh, and can change or remove the moments, and with them the order and any gap."]}, "run_times": {"this_property": ["Our DFT code, r²SCAN single point with independent-particle optics (8 atoms, 864 k-points, 150 bands, k·p interpolation between the k-points, spin-polarised): 5.8 min on 4 vCPUs (AMD EPYC)."]}}